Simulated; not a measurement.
{"film": "Cu", "face": "Cu(111)", "precursor": "Cu(dmap)2", "co_reactants": ["CH3CH2OH"], "abbreviations": {"Hdmap": "1-dimethylamino-2-propanol, C5H13NO", "dmap": "1-dimethylamino-2-propoxide, C5H12NO"}, "about": "A calculated cycle of thermal atomic layer deposition (ALD), in growth on one face of the film itself, so it says nothing of nucleation on another material. Its values are calculated, and use a measurement only where they say so. The precursor and the process may never have been tried, and volatility wasn't calculated. * marks an adsorbed species, (g) a gas and (s) a solid. Formulas show which atoms are joined, and no multiple bonds.", "caveat": "In rev-vdW-DF2's tests of this slab with Cl, CO and an adatom, a finer k-mesh than the energies' moved an energy of adsorption by up to 0.02 eV (1.4%), a wider cell (where the site was the same) by 0.03 eV (2.2%), and more held layers by 0.04 eV (3.0%), where the percentages are of those energies' mean size.", "series": ["Thermal ALD on Cu(111) with CH3CH2OH, in which the metal's precursor changes", "Thermal ALD on Cu(111) from Cu(dmap)2, in which the co-reactant changes", "Thermal ALD from Cu(dmap)2 and CH3CH2OH, in which the film or its face changes"], "conditions": "Cu(dmap)2 at 10 Pa for 2 s, then CH3CH2OH at 100 Pa for 10 s, each followed by 5 s in vacuum.", "method": {"slab": "The slab was cut from the crystal at rev-vdW-DF2's lattice (a = 3.608 Å), and is 6.2 Å thick, with its lowest 50% of atoms held.", "dft": "Plane-wave PAW DFT in our DFT code. Each adsorbed fragment and each step was calculated alone on a slab about 11 to 14 Å wide. Learned potentials proposed poses and paths, and rev-vdW-DF2 gave the structures and the adsorbates' harmonic vibrations. r²SCAN+rVV10, optB88-vdW and RPBE are single points on those. optB88-vdW is close kin to rev-vdW-DF2, so their agreement shows little. RPBE has no dispersion, and can leave a molecule unbound on those structures, which acts as a false barrier to its landing, so its kinetics means little for bulky precursors.", "network": "The steps were listed by rule: the loss of each ligand, the scissions of small fragments, chosen transfers of H and of ligands, and the ways to volatile products. A step outside that list may be faster. A metal complex or silane that any of our cycles doses is taken only in the pose in which it lands, even where a step makes it on the face. Some have a form that is lower by 0.2 to about 2 eV, so such a step can be far too slow. A larger ligand breaks down only by the one or two routes that a rough search with the learned potential PET-MAD found easiest, and takes H in one order. That choice matters: for one Ru precursor, adding other cycles' carbon fragments cut the growth 7 to 600 times, and the precursor's own deposition thousands of times.", "rates": "Harmonic transition-state theory, on the adsorbates' own modes less a saddle's lowest, with those under 50 cm⁻¹ raised to that, and ideal gases with their full entropy. There's no tunnelling, and equivalent paths count once. Diffusion and a molecule's landing in its adsorbed state are assumed to have no barrier. An atom joins or leaves a solid, with no barrier, as a bare adatom. On a flat face a lone one usually lies well above the solid, so the last ligand may leave more easily at a real step or island. A metal atom can also do so with one of the face's O, as at a kink, and in a further run with one halogen. Either can give etching, which may or may not be real. Where DFT's layers of a compound film's own elements, or of Al or Zn, gather into islands, atoms also pass straight between those and the solids, which can speed etching as well as growth, though a step's values are a lone adatom's. Other atoms first have to leave theirs.", "simulation": "Our own mean-field rate equations, with 15 sites a nm² and nothing fitted to measurements, ran from the clean face for up to 100 cycles. Residues can go on building up for thousands, so even a growth that isn't marked as still changing may later fall, or stop. By-products never return, one with a metal, Si or B but no C or H leaves no faster than its vapour pressure in that functional allows (where it isn't also a reactant, and the calculated solids and 100 Pa of O2 can make it up; RPBE's is often many powers of ten above the others', and can give false etching), and the face keeps its structure. In a cycle, residues stay on top and block the face, and a solid that their chemical potentials favour is only noted. The precursor was also run by itself, on the steps that all its cycles on this face share, and once more with its metal's carbides, nitrides, oxides and phosphides free to grow and one atomic layer of the film within reach. Any carbon of its own can also become graphite, with no barrier, in a third such run, and in no other. In those three its own O, and its N except on a nitride, are crowded as its other fragments are. No other solid has a surface of its own, so the model can miss the growth of an oxide that ends a real window. The cycles ended sooner only where they repeated exactly, or were very slow to integrate. Any others are marked as still changing if their deposit varied by over 5% plus 0.005 atoms a nm² in the last 30, unless they swing. A swing's mean can depend on the time steps. Bare foreign adatoms that are under 1e-20 a site name no solid, unless the face also holds islands of them, or bare carbon chains.", "crowding": "A fragment's binding weakens as in DFT's layers of it, or of one with the same two or more atoms other than H, and steeply beyond the densest, which a small cell can make too sharp for a large ligand. Any other, and NH3, is raised by the layer's spreading pressure times its van der Waals footprint, and if it's volatile by at most its binding. Any attraction in DFT's layers is left out, unless single atoms gather into islands. A gas with a calculated vapour pressure counts as volatile above 1e-4 Pa, a sharp switch that can itself start or stop the growth. Only this cycle's own layers lend their curves, so another cycle on this face may crowd the same fragment differently. A molecule that may lie on top of the layer takes almost no room, so one that evaporates slowly can pile up past a layer. A metal complex's saddle is raised as its reactants are, and any other by the mean of its two sides. There are no hydrogen bonds between unlike species, so NH3 and H2O are hindered too much. In 5678 of our rev-vdW-DF2 calculations of a fragment or a saddle in a layer of another, made after this rule was chosen, the mean rise was 0.52 eV, and 0.80 eV by this rule, whose mean error was 0.50 eV (77% of the rises' mean size). 40% of those layers were of O, CO, Cl or F, and 75% on pure metals. A full layer can jam, since a step's products need their whole size in it, which can give a false lack of growth. Growth can be very sensitive to those sizes: making one residue 7% smaller cut one cycle's a hundredfold, and giving fragments that differ only in H their own sizes, in place of one, moved some onsets by over 200 K, in several functionals alike. The model also assumes that H crowds only H, that bare metal atoms crowd only each other, that a co-reactant's own O, N, halogen, Si, B, Al or Zn species crowd only each other (but for O beside a halide or oxide precursor), and that all the rest crowd each other. In DFT's layers those groups do crowd each other. The assumption stands in for a real layer's defects and for reactions on top of it, so the groups' amounts can add up to more than a real face holds. One further run has a single group. Where a layer was calculated in two cells, and its lone fragment binds more strongly in the wider one than in the narrower, that gain is left out, as is any smaller repulsion."}, "checks_against_measurements": ["This model missed our pass mark against published processes (70% of each outcome right, and temperatures within 50 K, better than guessing their median and 75% in order). So did an earlier version, whose cases guided its changes. It ran at its own doses, on flat faces, and is fitted to no case, but wasn't built blind to any. Growth counted, self-limited or not, at any temperature that the paper tried, unless one foreign solid stayed favoured. The figures are rev-vdW-DF2's. Its new cases are too few for a pass. Of 6 processes that grew the metal, it grew it in 3, but all of those are just old cases with one more dose. In 6 that grew an oxide or a nitride, it grew no metal, but nothing else either. For 7 precursors, its temperatures of decomposition were a mean 219 K from the published ones (42% of the absolute temperature; +162 K with its sign), or 120 K (23%; +40 K) if their carbon can become graphite, against 85 K for guessing their median. Many of the published ones are only upper bounds, and one is disputed. On the old cases, which are no test of the changes, it grew the metal in 19 of the 24 that did (RPBE in 4, and rev-vdW-DF2 in 2 if every adsorbate crowds every other), and wrongly in 3 of the 11 that didn't. It was off by 78 K (16%; +58 K) in 18 lowest reported temperatures of growth, against 47 K for guessing, and by 267 K (50%; +255 K) in 8 of decomposition, or 126 K (24%; +37 K) with graphite, against 86 K. Temperatures outside 50 to 650 °C count as those ends, and without graphite 9 of the 15 precursors didn't decompose below 650 °C. Most of the processes that grew the metal burn the ligands of Ru, Rh or Ir, and none confirms the model's growth from a chloride, or of a silicide or an aluminide.", "The model also missed our pass mark on published processes for Co, Cu, Ni, Pt, W and four nitrides, with no silicide or aluminide among them. They were listed beforehand, but the model was then changed after runs on closely related cycles, and a few weren't calculated. In rev-vdW-DF2 it grew the metal in 13 of 15 that did (7 if every adsorbate crowds every other, and 4 in RPBE), though two of those were only a Cu precursor's own decomposition. The count stayed at 13 until more of nitrogen's steps were added, which made it 14, but that came after these results had been seen, so the gain is no test. It grew the metal in just 2 of 12 more that had been set aside as poorer tests. It grew a conducting nitride in 2 of 10 that did, and only from 450 °C. Of 28 that gave an oxide, another nitride or nothing, it wrongly grew the conductor in 11 (4 with that crowding), and nothing in 14. With O₂ or O₃ as the only co-reactant, all 12 processes of Co, Cu, Ni and W really gave oxides, but it gave the metal in 7. It was off by a mean 122 K (23% of the absolute temperature; +89 K with its sign) in 11 lowest reported temperatures of growth, most of all on the nitrides, against 79 K for guessing their median. In 11 temperatures of decomposition, many only bounds and none on Cu or Ni, it was off by 264 K (51%; +264 K), or 135 K (26%; +84 K) with graphite, against 66 K. Those figures count as 650 °C the 2 that didn't grow below that, and the 7 that didn't decompose (1 with graphite).", "Against the tabulated enthalpies of 26 whole reactions of 12 precursors (halides, carbonyls and RuO₄), for each molecule of precursor, the mean absolute error was 1.57 eV (47% of the mean size) in rev-vdW-DF2, 1.59 (47%) in r²SCAN+rVV10, 1.94 (57%) in optB88-vdW and 1.76 (52%) in RPBE. Every one was too far uphill in every method, so the methods' spread doesn't show this error. VASP repeated three of them in all but RPBE, and was a further 0.05 to 0.36 eV uphill (2% to 13% of the error). In rev-vdW-DF2, 93 differences between them of over 0.3 eV (5.1 on average) were 15% off, and 95% had the right sign. So rev-vdW-DF2 missed our pass mark (0.5 eV and 15%). For 3 that burn two precursors' ligands, the mean absolute error was 5.53 eV (8.9% of the mean size) in rev-vdW-DF2, 4.46 (7.1%) in r²SCAN+rVV10, 5.67 (9.1%) in optB88-vdW and 4.88 (7.8%) in RPBE. So rev-vdW-DF2 missed our pass mark (the same).", "Against 15 barriers of small molecules on Ru, Rh, Ir and NiAl, derived from measurements (three are those of functionals that match molecular beams, one of them RPBE), the mean absolute error was 0.41 eV (46% of the mean size) in rev-vdW-DF2, 0.50 (55%) in r²SCAN+rVV10, 0.35 (39%) in optB88-vdW and 0.16 (18%) in RPBE. On average rev-vdW-DF2 put the 7 from the gas 0.56 eV (77%) too low, the 5 splittings on the surface 0.29 eV (31%) too low and the 3 recombinations 0.28 eV (22%) too high. In rev-vdW-DF2, 29 differences between them of over 0.2 eV (0.87 on average) were 58% off, and 86% had the right sign. So rev-vdW-DF2 missed our pass mark (0.2 eV and 25%, with differences under 50% off and 85% right in sign). RPBE met it. Trends between faces are barely tested. No measured case had a halogen, a precursor or a large ligand, or was on Mo or a silicide.", "Against 9 binding energies of H, O and small molecules on Ru, Rh and Ir, derived from measurements, the mean absolute error was 0.33 eV (29% of the mean size) in rev-vdW-DF2, 0.49 (43%) in r²SCAN+rVV10, 0.33 (29%) in optB88-vdW and 0.29 (25%) in RPBE. In rev-vdW-DF2, all of them were too strong. RPBE's error is mostly that of NH₃ and two alkanes, which it binds too weakly or not at all. In rev-vdW-DF2, 7 differences between them of over 0.2 eV (0.61 on average) were 25% off, and 100% had the right sign. So rev-vdW-DF2 missed our pass mark (0.2 eV and 25%, with differences under 50% off and 85% right in sign). Trends between faces are barely tested. No measured case had a halogen, a precursor or a large ligand, or was on Mo or a compound."], "this_network": {"fragments": 91, "steps": {"with a saddle": 145, "with no saddle on their lowest proposed path": 1, "with an estimated top": 1}, "layers": 17}, "how_steps_are_given": "Each functional's list is the reaction energy and the barrier (electronic, in eV), and log10 of the rate constant per second at 200, 300 and 400 °C. All are for the bare face, and count from reactants that lie apart, so crowding changes them. A rate is the constant times each reactant's coverage, and a landing's is for one site at its dose's pressure. The bonds and the prefactor are rev-vdW-DF2's, and the prefactor goes with the electronic barrier at 300 °C. The lists of fastest steps rank only scissions, chosen transfers and desorption, and not additions or most other reverse steps, which may be faster.", "cycle": {"simulation": "rev-vdW-DF2's at 50 °C", "outcome": "unlimited growth", "its last cycle's balance for each Cu atom, to two figures, without traces but with side reactions, which an endless supply of gas can make huge": "Cu(dmap)2(g) → Cu(s) + 0.32 Hdmap(g) + 1.7 CH3N(CH3)CH2C(CH3)O(g) + 0.69 H2(g)", "route": "One closed route along that cycle's net flows, for one unit of Cu. Others run beside it, so its net reaction needn't be the balance. On balance this route takes up no CH3CH2OH.", "net": {"reaction": "Cu(dmap)2(g) → Cu(s) + 2 CH3N(CH3)CH2C(CH3)O(g) + H2(g)", "electronic energy, and free energy at 200, 300 and 400 °C with each gas at 1 bar, in eV": {"rev-vdW-DF2": [0.31, -1.78, -2.15, -2.52], "r²SCAN+rVV10": [0.69, -1.4, -1.77, -2.14], "optB88-vdW": [0.39, -1.7, -2.07, -2.44], "RPBE": [-0.35, -2.44, -2.81, -3.18]}, "agreement": "The functionals agree on the sign at 300 °C, where they differ by up to 1.04 eV, or 47% of its mean size.", "by_other_methods": {"about": "Enthalpy at 298 K, partly from measurement. The gases and the solid's free atoms are in each method, in Gaussians, with rev-vdW-DF2's vibrations. The atoms condense by their elements' measured enthalpies of sublimation (CRC Handbook, 2000), and a compound forms from its elements in rev-vdW-DF2. It has no spin–orbit coupling, whose lowering of a heavy atom would put deposition further downhill. No rate or simulation uses it. Against the tabulated enthalpies of 12 reductions of gaseous halides and oxides by H₂, the mean absolute error was 0.46 eV (20% of the mean size) in ωB97M-V, 0.55 (23%) in ωB97M(2) and 0.35 (15%) in CCSD(T). So ωB97M-V missed our pass mark (0.5 eV and 15%). On the 26 reactions by which the slabs' methods were checked, the mean absolute error was 0.72 eV (21% of the mean size) in ωB97M-V, 0.85 (25%) in ωB97M(2) and 0.32 (9.4%) in CCSD(T). On the 3 that burn ligands, the mean absolute error was 1.68 eV (2.7% of the mean size) in ωB97M-V, 1.68 (2.7%) in ωB97M(2) and 0.32 (2.1%) in CCSD(T) (on the 1 that gave a value). No scored case had Rh or Ir.", "enthalpy_at_25_°C_eV": {"ωB97M-V": 0.3, "ωB97M(2)": 0.35}}}, "doses": [{"dose": "Cu(dmap)2", "sum": "Cu(dmap)2(g) → Cu(s) + 2 CH3N(CH3)CH2C(CH3)O(g) + H2(g)", "steps": [{"step": "Cu(dmap)2(g) → Cu(dmap)2*", "rev-vdW-DF2": [-2.25, 0.0, 3.7, 3.7, 3.6], "r²SCAN+rVV10": [-2.65, 0.0, 3.7, 3.7, 3.6], "optB88-vdW": [-2.51, 0.0, 3.7, 3.7, 3.6], "RPBE": [0.02, 0.02, -2.1, -1.9, -1.8]}, {"step": "Cu(dmap)2* → Cu(CH3N(CH3)CH2C(CH3)O)(dmap)* + H*", "times": "2", "rev-vdW-DF2": [0.14, 0.81, 6.4, 7.6, 8.5], "r²SCAN+rVV10": [0.08, 0.78, 6.6, 7.8, 8.7], "optB88-vdW": [0.21, 0.86, 5.8, 7.1, 8.1], "RPBE": [-0.06, 0.95, 4.8, 6.4, 7.4], "bonds_at_the_saddle": "C–H 1.72 Å", "log10_prefactor": 14.7}, {"step": "Cu(CH3N(CH3)CH2C(CH3)O)(dmap)* → Cu(dmap)* + CH3N(CH3)CH2C(CH3)O*", "times": "2", "note": "Its lowest proposed path had no saddle. Any further barrier is the height of a pose on that path over the lowest one.", "rev-vdW-DF2": [0.1, 0.14, 11.6, 11.9, 12.1], "r²SCAN+rVV10": [0.0, 0.1, 12.1, 12.5, 12.7], "optB88-vdW": [0.13, 0.13, 11.3, 11.6, 11.9], "RPBE": [0.32, 0.37, 9.3, 10.0, 10.5], "log10_prefactor": 13.2}, {"step": "Cu(dmap)* → Cu* + dmap*", "rev-vdW-DF2": [0.28, 0.6, 7.0, 8.0, 8.8], "r²SCAN+rVV10": [0.29, 0.63, 6.6, 7.7, 8.5], "optB88-vdW": [0.26, 0.57, 7.2, 8.2, 8.9], "RPBE": [0.52, 0.63, 6.7, 7.8, 8.5], "bonds_at_the_saddle": "Cu–N 3.01 Å", "log10_prefactor": 13.3}, {"step": "Cu(dmap)* + dmap* → Cu(dmap)2*", "rev-vdW-DF2": [0.47, 0.73, 5.4, 6.7, 7.6], "r²SCAN+rVV10": [0.74, 0.88, 3.7, 5.3, 6.5], "optB88-vdW": [0.4, 0.66, 6.1, 7.3, 8.1], "RPBE": [0.17, 0.76, 5.1, 6.4, 7.4], "bonds_at_the_saddle": "Cu–O 2.57 Å", "log10_prefactor": 13.1}, {"step": "CH3N(CH3)CH2C(CH3)O* → CH3N(CH3)CH2C(CH3)O(g)", "times": "2", "rev-vdW-DF2": [0.86, 0.86, 9.5, 10.9, 11.9], "r²SCAN+rVV10": [1.2, 1.2, 5.9, 8.0, 9.4], "optB88-vdW": [1.0, 1.0, 8.0, 9.7, 10.9], "RPBE": [-0.52, 0.0, 13.0, 13.1, 13.1], "log10_prefactor": 18.5}, {"step": "2 H* → H2*", "rev-vdW-DF2": [0.37, 0.91, 4.5, 6.2, 7.4], "r²SCAN+rVV10": [0.67, 1.01, 3.6, 5.4, 6.7], "optB88-vdW": [0.27, 0.94, 4.3, 6.0, 7.2], "RPBE": [0.19, 0.94, 4.3, 6.0, 7.2], "bonds_at_the_saddle": "H–H 1.00 Å", "log10_prefactor": 14.2}, {"step": "H2* → H2(g)", "rev-vdW-DF2": [0.04, 0.04, 11.2, 11.1, 11.0], "r²SCAN+rVV10": [0.05, 0.05, 11.1, 11.1, 11.0], "optB88-vdW": [0.05, 0.05, 11.1, 11.0, 11.0], "RPBE": [-0.02, 0.0, 11.9, 11.6, 11.5], "log10_prefactor": 11.4}, {"step": "Cu* → Cu(s)", "reaction_energy_eV": {"rev-vdW-DF2": -0.81, "r²SCAN+rVV10": -0.97, "optB88-vdW": -0.76, "RPBE": -0.7}}]}]}, "competing_reactions": {"fastest_steps_of_each_reactant_and_ligand": {"Cu(dmap)2*": [{"step": "Cu(dmap)2* → Cu(dmap)* + dmap*", "rev-vdW-DF2": [-0.47, 0.26, 9.4, 9.9, 10.2], "r²SCAN+rVV10": [-0.74, 0.14, 10.6, 10.9, 11.1], "optB88-vdW": [-0.4, 0.27, 9.3, 9.8, 10.2], "RPBE": [-0.17, 0.59, 5.8, 6.9, 7.7], "bonds_at_the_saddle": "Cu–O 2.57 Å", "log10_prefactor": 12.1}, {"step": "Cu(dmap)2* → Cu(CH3N(CH3)CH2C(CH3)O)(dmap)* + H*", "values": "as above"}, {"step": "Cu(dmap)2* + H* → Cu(dmap)* + Hdmap*", "note": "Its top is the highest of several saddles.", "rev-vdW-DF2": [-0.18, 0.75, 6.0, 7.3, 8.2], "r²SCAN+rVV10": [-0.1, 0.9, 4.3, 5.9, 7.1], "optB88-vdW": [-0.13, 0.77, 5.6, 7.0, 8.0], "RPBE": [-0.28, 0.86, 4.8, 6.3, 7.4], "bonds_at_the_saddle": "Cu–O 1.95 Å, O–H 1.49 Å", "log10_prefactor": 13.8}, {"step": "Cu(dmap)2* → Cu(dmap)2(g)", "rev-vdW-DF2": [2.25, 2.25, -5.4, -1.3, 1.5], "r²SCAN+rVV10": [2.65, 2.65, -9.7, -4.8, -1.5], "optB88-vdW": [2.51, 2.51, -8.2, -3.6, -0.4], "RPBE": [-0.02, 0.0, 13.0, 13.1, 13.1], "log10_prefactor": 18.4}], "CH3CH2OH*": [{"step": "CH3CH2OH* → CH3CH2OH(g)", "rev-vdW-DF2": [0.48, 0.48, 11.3, 12.0, 12.5], "r²SCAN+rVV10": [0.66, 0.66, 9.4, 10.5, 11.2], "optB88-vdW": [0.55, 0.55, 10.6, 11.4, 12.0], "RPBE": [-0.17, 0.0, 13.0, 13.1, 13.1], "log10_prefactor": 16.3}, {"step": "dmap* + CH3CH2OH* → Hdmap* + CH3CH2O*", "rev-vdW-DF2": [0.2, 0.2, 10.3, 10.6, 10.7], "r²SCAN+rVV10": [0.29, 0.32, 9.1, 9.5, 9.8], "optB88-vdW": [0.19, 0.19, 10.5, 10.7, 10.8], "RPBE": [0.08, 0.2, 10.4, 10.6, 10.7], "bonds_at_the_saddle": "O–H 1.35 Å, O–H 1.10 Å", "log10_prefactor": 12.3}, {"step": "CH3CH2OH* → CH3CH2O* + H*", "rev-vdW-DF2": [-0.09, 1.12, 2.8, 4.6, 5.8], "r²SCAN+rVV10": [-0.35, 1.07, 3.4, 5.0, 6.2], "optB88-vdW": [-0.07, 1.16, 2.3, 4.2, 5.5], "RPBE": [0.19, 1.31, 0.8, 2.9, 4.4], "bonds_at_the_saddle": "O–H 1.41 Å", "log10_prefactor": 14.4}], "dmap*": [{"step": "dmap* + CH3CH2OH* → Hdmap* + CH3CH2O*", "values": "as above"}, {"step": "dmap* → CH3N(CH3)CH2C(CH3)O* + H*", "rev-vdW-DF2": [0.72, 1.18, 2.8, 4.7, 6.1], "r²SCAN+rVV10": [0.82, 1.28, 1.8, 3.8, 5.3], "optB88-vdW": [0.74, 1.22, 2.4, 4.4, 5.8], "RPBE": [0.42, 1.1, 3.7, 5.4, 6.7], "bonds_at_the_saddle": "C–H 1.68 Å", "log10_prefactor": 15.1}]}, "the_precursor_alone": {"about": "One dose and purge of the precursor on the clean face at 400 °C, in rev-vdW-DF2's simulation.", "gases_given_off_less_taken_up_per_nm2": {"CH3N(CH3)CH2C(CH3)O(g)": 250000, "Cu(dmap)2(g)": -120000, "H2(g)": 120000, "Hdmap(g)": 360}, "left_on_each_nm2": {}, "one_of_its_routes": "Cu(dmap)2(g) → Cu(s) + 2 CH3N(CH3)CH2C(CH3)O(g) + H2(g)", "steps": [{"step": "Cu(dmap)2(g) → Cu(dmap)2*", "values": "as above"}, {"step": "Cu(dmap)2* → Cu(dmap)* + dmap*", "values": "as above"}, {"step": "Cu(dmap)* → Cu* + dmap*", "values": "as above"}, {"step": "dmap* → CH3N(CH3)CH2C(CH3)O* + H*", "times": "2", "values": "as above"}, {"step": "CH3N(CH3)CH2C(CH3)O* → CH3N(CH3)CH2C(CH3)O(g)", "times": "2", "values": "as above"}, {"step": "2 H* → H2*", "values": "as above"}, {"step": "H2* → H2(g)", "values": "as above"}, {"step": "Cu* → Cu(s)", "values": "as above"}]}, "by_thermodynamics": {"about": "Each reactant's most favourable overall reaction by itself or with the film, whatever its rate, among the calculated solids and this network's gases, by rev-vdW-DF2's free energy at 300 °C.", "Cu(dmap)2": {"reaction": "Cu(dmap)2(g) → Cu(s) + 3 C(s) + CO2(g) + N2(g) + 6 CH4(g)", "electronic energy, and free energy at 200, 300 and 400 °C with each gas at 1 bar, in eV": {"rev-vdW-DF2": [-3.91, -9.41, -10.43, -11.43], "r²SCAN+rVV10": [-3.74, -9.24, -10.25, -11.26], "optB88-vdW": [-3.98, -9.49, -10.5, -11.51], "RPBE": [-5.63, -11.13, -12.14, -13.15]}, "agreement": "The functionals agree on the sign at 300 °C, where they differ by up to 1.89 eV, or 17% of its mean size."}, "CH3CH2OH": {"reaction": "CH3CH2OH(g) → 1/2 CO2(g) + 3/2 CH4(g)", "electronic energy, and free energy at 200, 300 and 400 °C with each gas at 1 bar, in eV": {"rev-vdW-DF2": [-0.68, -1.36, -1.48, -1.6], "r²SCAN+rVV10": [-0.68, -1.36, -1.48, -1.6], "optB88-vdW": [-0.71, -1.4, -1.52, -1.63], "RPBE": [-0.92, -1.61, -1.72, -1.84]}, "agreement": "The functionals agree on the sign at 300 °C, where they differ by up to 0.24 eV, or 15% of its mean size."}}, "decomposition_in_the_gas": {"method": "Single points in Gaussian bases in our DFT code, on PBE0-D3(BJ) structures, for the single steps that a search with the learned potential OrbMol-v2 found likeliest. Saddles have transition-state theory's rates, and bonds that break without one a ceiling, from rejoining at every collision. The rates are for 10 Pa of the vapour in 100 Pa of N2, and are forward ones alone, so less is lost where the products rejoin. Surfaces, chains and routes of several steps aren't counted, and can be far faster. Against 5 measured rates of silanes' and aluminium alkyls' eliminations at high pressure, the rates were off by a mean factor of 18.1 in ωB97M-V, 19.8 in PBE0-D3(BJ) and 86.0 in r²SCAN-D4. As free-energy barriers, in ωB97M-V, 8 differences between them of over 0.2 eV (0.68 on average) were 29% off, and 100% had the right sign. So ωB97M-V missed our pass mark (tenfold, with differences under 50% off and 85% right in sign). No transition metal's rate was checked, nor the slowing at low pressure. These rates aren't in the simulation.", "Cu(dmap)2": {"fastest_at_400_°C": "Cu(dmap)2 → CuH(dmap) + CH3N(CH3)CH2C(CH3)O", "log10 of the calculated channels' forward rate per second at 200, 300 and 400 °C": {"ωB97M-V": [-3.4, -0.4, 1.7], "PBE0-D3(BJ)": [-2.5, 0.4, 2.4], "r²SCAN-D4": [-1.3, 1.3, 3.2], "ωB97M(2)": [-3.2, -0.2, 1.9]}}, "CH3CH2OH": {"fastest_at_400_°C": "CH3CH2OH → C2H4 + H2O", "log10 of the calculated channels' forward rate per second at 200, 300 and 400 °C": {"ωB97M-V": [-16.4, -11.2, -7.5], "PBE0-D3(BJ)": [-16.1, -10.9, -7.2], "r²SCAN-D4": [-14.7, -9.7, -6.2], "ωB97M(2)": [-16.9, -11.6, -7.8], "CCSD(T)": [-17.1, -11.8, -7.9]}}}}, "simulated_growth": {"about": "Simulated every 25 °C. Growth is the metal's atoms a nm² in the last cycle, and counts from 0.15. It's unlimited, as in chemical vapour deposition, if it's over 30 or if a dose of the precursor by itself still deposits over a quarter as much after 200 to 1,900 s of it, on the shared steps, which lack any traps or routes that this cycle's add. That deposit may then still be changing, by tenfold or more. What one reactant deposits otherwise is named at about that share, and etching is a net loss of the metal. Such rates assume an endless supply of gas. Self-limited growth needn't be saturated, since the cycle may clear the residues that stop a reactant by itself. A window is where growth is self-limited, the metal's share of the deposit is within 9 at.% of the film's, the precursor doesn't go on depositing with its residues, and no foreign solid is named. One is named only if it's favoured at the end of every dose (in unlimited growth, of the precursor's), among the elements and the incomplete set of compounds, nearly all binary, that were calculated. The face also has to hold over one atom a nm² of each of its foreign elements, even if only in whole ligands, so a solid may be favoured within a window too. Of several, the one that gains most for each of its atoms is named, though another may be more stable. All four functionals put every checked deposition from a halide, a carbonyl or RuO4 too far uphill, by about half of its enthalpy's mean size, so a lack of growth, or etching, may be false even where they agree.", "doubt": "Published ALD with this precursor runs at 80 to 175 °C, so any deposition by itself there, and the unlimited growth that follows from it, are probably false. As the precursor lands, a ligand already lets go of much of its hold on the metal, so its binding includes that, and its first barriers aren't those of the whole molecule. Whether a search finds such a form is partly chance, and can make similar precursors' binding differ by over 2 eV. The precursor's carbon has no sink in the model's main runs, so any that stays shuts the face, and limits the growth by assumption. A lack of deposition by the precursor alone, or a window's upper end, is therefore no sign that it's stable. In the other limit, if its carbon can also become graphite with no barrier, which may be too easy, the precursor alone first goes on depositing at 50 °C in rev-vdW-DF2. Only bare C atoms and chains become graphite, so any other fragments can jam the face, and delay that by over 100 K.", "rev-vdW-DF2": {"outcomes": {"50 to 650 °C": "unlimited growth"}, "°C": [100, 150, 200, 250, 300, 350, 400], "Cu in a cycle": [1000, 2500, 14000, 65000, 130000, 130000, 120000], "Cu from the precursor alone, with no sink for its carbon": [1000, 2500, 14000, 65000, 130000, 130000, 120000], "Cu from the precursor alone, if its residues can form solids, and its carbon graphite, with no barrier": [1000, 2500, 14000, 65000, 130000, 130000, 120000], "C left in broken ligands by its first dose": [0, 0, 0, 0, 0, 0, 0]}, "r²SCAN+rVV10": {"outcomes": {"50 to 350 °C": "unlimited growth", "375 to 625 °C": "unlimited growth, with solid C favoured", "650 °C": "unlimited growth"}, "°C": [100, 150, 200, 250, 300, 350, 400], "Cu in a cycle": [320, 760, 5400, 22000, 82000, 130000, 120000], "Cu from the precursor alone, with no sink for its carbon": [330, 760, 5400, 22000, 82000, 130000, 120000], "Cu from the precursor alone, if its residues can form solids, and its carbon graphite, with no barrier": [330, 760, 5400, 22000, 82000, 130000, 120000], "C left in broken ligands by its first dose": [0, 0.13, 0.042, 0.024, 0.014, 0.0089, 0.43]}, "optB88-vdW": {"outcomes": {"50 to 650 °C": "unlimited growth"}, "°C": [100, 150, 200, 250, 300, 350, 400], "Cu in a cycle": [88, 910, 8300, 38000, 120000, 130000, 120000], "Cu from the precursor alone, with no sink for its carbon": [88, 910, 8300, 38000, 120000, 130000, 120000], "Cu from the precursor alone, if its residues can form solids, and its carbon graphite, with no barrier": [88, 910, 8300, 38000, 120000, 130000, 120000], "C left in broken ligands by its first dose": [0, 0, 0, 0, 0, 0, 0]}, "RPBE": {"outcomes": {"50 to 650 °C": "no growth of Cu"}, "°C": [100, 150, 200, 250, 300, 350, 400], "Cu in a cycle": [0, 0, 0, 0, 0, 0, 0], "Cu from the precursor alone, with no sink for its carbon": [0, 0, 0, 0, 0, 0, 0], "Cu from the precursor alone, if its residues can form solids, and its carbon graphite, with no barrier": [0, 0, 0, 0, 0, 0, 0], "C left in broken ligands by its first dose": [0, 0, 0, 0, 0, 0, 0], "at_400_°C_where_the_cycles_give_no_growth": {"left_on_each_nm2": {}, "most_limiting_step": "Cu(dmap)2* → Cu(dmap)* + dmap*, in the dose and purge of Cu(dmap)2. Its barrier on the bare face is 0.59 eV. Made ten times faster both ways, it raises the growth a few cycles later from 2.9e-06 to 2.1e-05, the most of 12 tried that pile up no residue. Over the last 20 of 200 more cycles the mean growth is 2.1e-05 with that haste, and 2.9e-06 without."}}, "rev-vdW-DF2, if every adsorbate crowds every other": {"50 to 650 °C": "unlimited growth"}}, "one_simulated_cycle": {"about": "Cycle 18 of rev-vdW-DF2's simulation at 50 °C, on each nm². Only the largest amounts are given.", "doses": [{"dose": "Cu(dmap)2", "gases_given_off_less_taken_up": {"CH3N(CH3)CH2C(CH3)O(g)": 590, "Cu(dmap)2(g)": -350, "H2(g)": 240, "Hdmap(g)": 110, "CH3CHO(g)": 0.38, "CH3CH2OH(g)": 0.025}, "left_after_its_purge": {"CH3CH2O*": 2.9, "H*": 0.92, "dmap*": 0.9}}, {"dose": "CH3CH2OH", "gases_given_off_less_taken_up": {"Hdmap(g)": 0.9, "CH3CH2OH(g)": -0.9, "H2(g)": 0.51, "CH3CHO(g)": 0.49}, "left_after_its_purge": {"CH3CH2O*": 3.2, "H*": 0.4}}]}, "simulated_window_up_to_400_°C": {"rev-vdW-DF2": "none", "r²SCAN+rVV10": "none", "optB88-vdW": "none", "RPBE": "none", "agreement": "No functional has one.", "rev-vdW-DF2, if every adsorbate crowds every other": "none"}}